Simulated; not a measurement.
{"formula": "SrMgTe2", "space_group": "R-3m", "property": "refractive index and optical absorption", "method": {"name": "r²SCAN+rVV10 by independent particles, moved to HSE06's gap, without excitons, local fields, phonons or spin–orbit coupling", "program": "dft", "known_error": "In our tests on 54 crystals with direct gaps over 1.2 eV, it missed the refractive index measured below the gap by 3% on average, while Abbe numbers were about a quarter too high, and absorption near the edge was often only half the measured."}, "notes": ["If p, d or f levels of Te form a band edge, spin–orbit coupling mixes them, which can shrink the spread between polarisations.", "The onsets share the error of HSE06's gap. In our tests on 150 semiconductors to which it gave 1 to 4 eV, HSE06 missed the measured gap by 0.3 eV on average, and was up to about 1 eV too narrow in ionic ones.", "The remaining notes are on the crystal's structure and ground state.", "The gap in r²SCAN+rVV10 is typically 20 to 30% too narrow, by our tests.", "With spin–orbit coupling a gap in r²SCAN+rVV10 is usually too narrow, so it needn't be nearer the real one than the gap without."], "caution": "Some of these results are doubtful; see the notes after them.", "structure": {"cell": {"a": 4.443, "c": 21.936}, "sites": [["Sr", "3a", 0, 0, 0], ["Mg", "3b", 0, 0, 0.5], ["Te", "6c", 0, 0, 0.2395]], "relaxed_in": "r²SCAN+rVV10", "starting_structure": "a calculated one from the Alexandria database"}, "values": {"refractive_index_at_long_wavelengths": 2.57, "electronic_permittivity": 6.6, "refractive_index_at_589_nm": 2.79, "refractive_index_at_589_nm_by_polarisation": {"across c": 2.78, "along c": 2.82}, "birefringence_at_long_wavelengths": 0.025, "birefringence_at_589_nm": 0.044, "abbe_number": null, "onset_of_direct_absorption_at_1_per_μm_eV": 3.04, "onset_above_band_gap_eV": 0.56, "onset_of_direct_absorption_at_10_per_μm_eV": 3.38, "direct_absorption_at_589_nm_per_μm": 0, "efficiency_of_an_ideal_solar_cell_0.5_μm_thick_by_direct_absorption_percent": 3.7}, "ground_state": {"method": "r²SCAN+rVV10", "program": "dft", "energy_above_hull_meV_per_atom": 57, "magnetic_order": "none"}, "notes_on_the_results": {"notes": ["Every transition is moved up by 0.11 eV, which makes the least direct gap 2.89 eV, as in HSE06. The band gap in HSE06 is 2.48 eV, and without phonons nothing is absorbed between the two.", "The transition across r²SCAN+rVV10's least direct gap, at Γ, is allowed: its Kane energy 2|p|²/m is 5.24 eV, as a mean over polarisations (0.00 across c and 16 along c).", "Some polarisation reaches 1 per μm at 2.92 eV, and at 3.11 eV all of them do, a spread of 0.19 eV. By axis, it is first reached at 3.11 eV across c and 2.92 eV along c.", "Up to 10 eV, the mean ε₂, smoothed by 0.1 eV, has a peak of 14 at 4.8 eV.", "The mean index rises by 0.2055 from 656 to 486 nm, for an Abbe number of 8.7, which doesn't count, since with phonons the crystal would absorb some of that light across its indirect gap.", "Sunlight (AM1.5G) offers 6.4 mA/cm² above the band gap of 2.48 eV, of which a film 500 nm thick on a mirror, with no reflection at its front, absorbs 1.9 by direct transitions. With only the radiative loss of a perfect absorber with that gap, a film's efficiency would be 3.7%. With so indirect a gap a real film also absorbs with a phonon's help, as silicon does, and could be far more efficient.", "Spin–orbit coupling, which is left out, narrows the least direct gap by 0.25 eV, and may move the onsets by as much."]}, "run_times": {"this_property": ["HSE06 single point (4 atoms, 108 k-points): 8 s on 16 vCPUs (AMD EPYC).", "r²SCAN+rVV10 single point with independent-particle optics (4 atoms, 196 k-points, 54 bands, k·p interpolation between the k-points): 33 s on 4 vCPUs (AMD EPYC).", "r²SCAN+rVV10 single point with independent-particle optics (4 atoms, 196 k-points, 1 k-point for the optics, 15 empty bands): 11 s on 4 vCPUs (AMD EPYC).", "Together these used 5.1 vCPU-minutes."]}}